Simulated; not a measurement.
{"formula": "Pd15Cu4Ag", "space_group": "P4/mmm", "property": "optical response and colour of a metal", "method": {"name": "r²SCAN", "program": "dft", "known_error": "In our tests on 21 metals, its reflectance near 633 nm missed the measured one by 4 percentage points in the median, but by 19 to 28 in copper, TiN and AuAl₂, and in an earlier test by 38 in VN."}, "notes": ["The spectrum is that of independent particles, without local fields or spin–orbit coupling. The free electrons' damping isn't calculated, but taken as 0.1 eV. The transitions between bands are smeared by 0.1 eV, and their lifetimes, which would smooth peaks and dips, are left out.", "A reflectance is a flat surface's at normal incidence, and the colour is that of its mirror reflection in daylight. They and ε are means over polarisations. The film is free-standing and has that mean ε, and the sunlight is AM1.5G. The sphere is far smaller than the wavelength, and a value for a range is a mean over photon energy.", "r²SCAN puts the filled d bands of Cu too high, so any transitions from them begin too low, in a true metal by some tenths of an eV.", "The lowest plasmon is taken as the first energy at which ε₁ rises through zero with an ε₂ under 2, or under 5 if that zero is sharp. The strongest peak of energy loss can lie far higher."], "values": {"unscreened_plasma_energy_of_free_electrons_eV": 6.28, "least_unscreened_plasma_energy_over_polarisations_eV": 6.07, "polarisation_of_plasmon_and_onset": "none, as they are those of the mean ε", "lowest_plasmon_eV": 7.56, "interband_onset_eV": null, "reflectance_percent": {"450 nm": 64, "550 nm": 66, "633 nm": 68, "650 nm": 69}, "permittivity_at_633_nm": {"ε1": -13, "ε2": 18}, "interband_ε2": {"0.5 eV": 68, "0.75 eV": 38, "1 eV": 33, "1.25 eV": 26, "1.5 eV": 24, "2 eV": 17, "3 eV": 9.6, "5 eV": 5.4}, "plasmonic_quality_−ε1/ε2_at_633_nm": 0.7, "colour_CIELAB": {"L*": 85, "a*": 1, "b*": 2, "C*": 2}, "sunlight_absorbed_by_an_opaque_piece_percent": 27, "daylight_through_a_10_nm_film_percent": 24, "width_of_hyperbolic_range_eV": 0.0, "absorption_of_a_small_sphere_in_water_um2_per_um3": {"400 to 700 nm": 17, "700 to 1350 nm": 3.6}, "mean_interband_ε2_from_800_to_2500_nm": 35}, "structure": {"cell": {"a": 3.871, "c": 19.204}, "sites": [["Pd", "1a", 0, 0, 0], ["Pd", "2e", 0, 0.5, 0.5], ["Pd", "2g", 0, 0, 0.2045], ["Pd", "2g", 0, 0, 0.4014], ["Pd", "4i", 0, 0.5, 0.1061], ["Pd", "4i", 0, 0.5, 0.3029], ["Cu", "2h", 0.5, 0.5, 0.2043], ["Cu", "2h", 0.5, 0.5, 0.4015], ["Ag", "1c", 0.5, 0.5, 0]], "relaxed_in": "r²SCAN", "starting_structure": "a calculated one from the Alexandria database"}, "ground_state": {"method": "r²SCAN", "program": "dft", "energy_above_hull_meV_per_atom": 3, "magnetic_order": "none"}, "notes_on_the_results": {"notes": ["The free electrons' plasma energy is 6.28 eV (6.4 across c and 6.1 along c). With the transitions between bands, the lowest plasmon lies at 7.56 eV, where the mean ε₁ rises through zero and ε₂, with the free electrons' part, is 2.0.", "The mean ε₂ of the transitions between bands is already over 1 at 0.3 eV, the lowest energy that is looked at, so no onset is given. A clear window, in which it stays under 1 just above the plasmon, is looked for only where the plasmon lies under 5 eV.", "The absorption of a small sphere of it in water has no strong, clear peak between 0.5 and 5 eV, but rises to 94 μm² per μm³ by 5 eV. The sphere's plasmon needs ε₁ near −3.5 and a small ε₂."]}, "run_times": {"this_property": ["r²SCAN single point with independent-particle optics (20 atoms, 256 k-points, 128-point k-mesh for the optics, 350 bands, k·p interpolation between the k-points): 9.4 min on 4 vCPUs (Intel Xeon)."]}}